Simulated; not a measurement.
{"formula": "MgZr2Pd2", "space_group": "P4/mbm", "property": "relaxed structure and formation energy", "method": {"name": "r²SCAN", "program": "dft", "known_error": "On alloys and other crystals with few anions or none in our tests, it missed measured formation enthalpies by 0.05 eV per atom and volumes by 1.5% on average. Its competing phases and elements may have used any of our builds. Put on one zero, their energies agreed within 0.13 meV per atom in nine of ten, but about one magnetic run in fifty ended in another state."}, "notes": ["A learned potential took the relaxation's first steps, and DFT finished it. No distortion of lower symmetry was looked for, except any that an order of spins or orbitals brings, so the crystal may be unstable against one.", "The hull is built from a list of measured and predicted phases of these elements, in the same method. Most of those were relaxed by a learned potential and then loosely by DFT, which in a few left the potential's cell as it was.", "In our tests the cohesive energies of 22 transition metals missed by 0.4 eV per atom on average, and a compound carries its elements' errors in proportion.", "The states at the Fermi level are averaged over about 0.1 eV.", "The formation energy is relative to hcp Mg, ω-Zr (lower in r²SCAN than its usual form) and fcc Pd (ferromagnetic in r²SCAN, unlike the real metal; the moments lower that metal by about 10 meV per Pd atom)."], "structure": {"cell": {"a": 7.61, "c": 3.341}, "sites": [["Mg", "2a", 0, 0, 0], ["Zr", "4h", 0.1689, 0.6689, 0.5], ["Pd", "4g", 0.3703, 0.8703, 0]], "relaxed_in": "r²SCAN", "before_relaxation": {"source": "a calculated one from the Alexandria database", "space_group": "P4/mbm", "cell": {"a": 7.647, "c": 3.362}, "sites": [["Mg", "2a", 0, 0, 0], ["Zr", "4h", 0.1691, 0.6691, 0.5], ["Pd", "4g", 0.3703, 0.8703, 0]]}}, "values": {"formation_energy_eV_per_atom": -0.591, "energy_above_hull_meV_per_atom": 0, "cohesive_energy_eV_per_atom": 4.85, "band_gap_eV": 0.0, "states_at_fermi_level_per_eV_per_atom": 0.57, "unenhanced_sommerfeld_coefficient_mJ_per_K2_per_mol_of_atoms": 1.35, "density_g_per_cm3": 7.2, "volume_Å3_per_atom": 19.34, "magnetic_order": "none", "dimensions_of_bonding": 3, "is_polar": false, "nearest_neighbours_Å": {"Zr–Pd": 2.74, "Mg–Pd": 2.99}, "neighbours": {"Mg": "4 Pd at 2.99 Å, 8 Zr at 3.28 Å and 2 Mg at 3.34 Å", "Zr": "6 Pd (2 at 2.74 and 4 at 2.84 Å), 4 Mg at 3.28 Å and 2 Zr at 3.34 Å", "Pd": "6 Zr (2 at 2.74 and 4 at 2.84 Å), 1 Pd at 2.79 Å and 2 Mg at 2.99 Å"}, "lowest_mixture_of_other_formulas": [{"formula": "Mg2Zr3Pd3", "space_group": "P6_3/mcm", "share_of_atoms": 0.8, "formation_energy_eV_per_atom": -0.559, "structure_is_by_analogy": true}, {"formula": "ZrPd", "space_group": "Cmcm", "share_of_atoms": 0.2, "formation_energy_eV_per_atom": -0.68, "structure_is_from": "the Materials Project"}], "energy_above_that_mixture_meV_per_atom": -8}, "notes_on_the_results": {"notes": ["Another structure of this formula, one built by analogy with a form of Zr₂Pd₂In, in space group P4_2/mnm, lies 1 meV per atom below the crystal, which counts as a tie, and has nearly the same volume.", "No lower state came from starting with parallel or opposed spins."]}, "run_times": {"relaxation_and_ground_state": ["The learned potential PET-MAD, first guess at the structure, which DFT may not use (10 atoms): 8 s on 4 vCPUs (AMD EPYC).", "r²SCAN single point, 8 runs (10 atoms): from 11 s (192 k-points, light settings) to 54 s (192 k-points, spin-polarised, light settings) on 4 vCPUs (Intel Xeon), summing to 3.3 min.", "r²SCAN single point, 3 runs (20 atoms, 96 k-points, spin-polarised, light settings): 8 to 31 s each on 16 vCPUs, summing to 51 s.", "r²SCAN relaxation (10 atoms, 192 k-points, 4 steps): 13 s on 4 vCPUs (Intel Xeon).", "r²SCAN single point with band energies (10 atoms, 216 k-points, bands at 138 k-points): 13 s on 16 vCPUs (AMD EPYC).", "Together these used 32 vCPU-minutes."]}}